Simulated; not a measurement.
{"formula": "RbBS2", "space_group": "R-3c", "property": "refractive index and optical absorption", "method": {"name": "r²SCAN+rVV10 by independent particles, moved to HSE06's gap, without excitons, local fields, phonons or spin–orbit coupling", "program": "dft", "known_error": "In our tests on 54 crystals with direct gaps over 1.2 eV, it missed the refractive index measured below the gap by 3% on average, while Abbe numbers were about a quarter too high, and absorption near the edge was often only half the measured."}, "notes": ["Local fields, which are strong in a molecule or a molecular ion, would lower the index most along its bonds, and can halve the birefringence.", "The onsets share the error of HSE06's gap. In our tests on 150 semiconductors to which it gave 1 to 4 eV, HSE06 missed the measured gap by 0.3 eV on average, and was up to about 1 eV too narrow in ionic ones.", "The remaining notes are on the crystal's structure and ground state.", "The gap in r²SCAN+rVV10 is typically 20 to 30% too narrow, by our tests."], "values": {"refractive_index_at_long_wavelengths": 1.9, "electronic_permittivity": 3.63, "refractive_index_at_589_nm": 1.97, "refractive_index_at_589_nm_by_polarisation": {"across c": 2.09, "along c": 1.71}, "birefringence_at_long_wavelengths": 0.326, "birefringence_at_589_nm": 0.38, "abbe_number": 18, "onset_of_direct_absorption_at_1_per_μm_eV": 4.1, "onset_above_band_gap_eV": 0.27, "onset_of_direct_absorption_at_10_per_μm_eV": 4.4, "direct_absorption_at_589_nm_per_μm": 0, "efficiency_of_an_ideal_solar_cell_0.5_μm_thick_by_direct_absorption_percent": 0.0}, "structure": {"cell": {"a": 15.908, "c": 8.702}, "sites": [["Rb", "18e", 0.4472, 0, 0.25], ["B", "18e", 0.1132, 0, 0.25], ["S", "18e", 0.2246, 0, 0.25], ["S", "18e", 0.8828, 0, 0.25]], "relaxed_in": "r²SCAN+rVV10", "starting_structure": "a measured one from the Crystallography Open Database"}, "ground_state": {"method": "r²SCAN+rVV10", "program": "dft", "energy_above_hull_meV_per_atom": 0, "magnetic_order": "none"}, "notes_on_the_results": {"notes": ["Every transition is moved up by 0.72 eV, which makes the least direct gap 3.83 eV, as in HSE06. That is also its band gap.", "The transition across r²SCAN+rVV10's least direct gap, at Γ, is forbidden or nearly so: its Kane energy 2|p|²/m is under 0.01 eV. The first transition at that point whose mean Kane energy is 1 eV or more lies 0.57 eV higher.", "Some polarisation reaches 1 per μm at 4.08 eV, and at 4.18 eV all of them do, a spread of 0.10 eV. By axis, it is first reached at 4.08 eV across c and 4.18 eV along c.", "Up to 11 eV, the mean ε₂, smoothed, has peaks of 5.8 at 4.7 eV, 3.2 at 6.9 eV, 5.2 at 8.0 eV and 4.9 at 9.5 eV."]}, "run_times": {"this_property": ["HSE06 single point with band energies (24 atoms, 3×3×3 k-mesh, bands at 4 k-points): 43 s on 16 vCPUs (AMD EPYC).", "r²SCAN+rVV10 single point with independent-particle optics, 2 runs (24 atoms, 28 k-points): 42 s (1 k-point for the optics, 50 empty bands) and 7.5 min (114 empty bands) on 4 vCPUs (AMD EPYC).", "Together these used 44 vCPU-minutes."]}}